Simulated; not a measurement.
{"series": "one dangling bond's passivants (at H115, a dangling bond on O, backed by one Si) in a stack of SiO₂ on strained Si₀.₅Ge₀.₅(001), by the passivant", "what_changes": "the passivant", "about": "These values are gathered from the members' own records, and the series may have further members that aren't given here. A pair of members is compared in the methods that have both. The methods disagree on it if two put it in opposite orders, each by more than any stated margin, and it's otherwise too close to tell if one is within that margin. Signs are counted likewise. A percentage is null where the mean size is within the margin. Agreement between methods doesn't show that they're right.", "quantities": [{"quantity": "the energy that passivation takes up, in eV, with atoms exchanged with their elements and the Fermi level at mid-gap in Si₀.₅Ge₀.₅", "methods_and_checks": ["Plane-wave PAW DFT, with waves that fade out about a cutoff of 510 eV and end at 561, the one k-point (¼, ¼, ¼) and 0.01 eV of Gaussian smearing. The meta-GGA r²SCAN and the screened hybrid HSE06 each relaxed all the atoms, at a fixed lattice. The learned potential PET-MAD proposed the forms. Each defect is in its lowest held charge, and a group such as OH is whole unless a note says otherwise. A layer's band edges are calculated apart, in the same functional on a k-mesh, and lined up by the potential at its inner atoms. They are the bulk material's, and lack a thin layer's confinement, though a monolayer's are those of the lone sheet. A crystal's have r²SCAN's shift from spin–orbit coupling, which nothing else has, and a glass's lie in the tails of its bands. Against 10 measured activation energies of H₂'s reaction with dangling bonds and of the H's loss, with zero-point terms, HSE06 was 0.35 eV off on average (16% of their size). That missed our marks, but beat predicting no change between like cases. The others' mean misses were: HISS 0.36 eV (17%), r²SCAN 0.39 eV (18%). At the Si and Ge of a channel, its barriers counted from H₂ in the gas were on average 0.33 eV too low (21%), and its energies to free an H atom 0.48 eV too high (18%). Some of the measured barriers count from H₂ dissolved in the oxide, which could move that first error by 0.1 eV (6%) either way. Those are all in Si, SiGe, SiC or SiO₂, and no other material's, passivant's or step's energy was checked. r²SCAN's anharmonic X–H stretches were on average 2.6% from 12 measured ones, some of them on free surfaces. That failed our check, as it did no better between like cases than predicting no change. Against 10 measured levels of dangling bonds at Si and SiC under SiO₂, HSE06 was 0.58 eV off on average (28% of the gap). That failed our check, as it did no better between like cases than predicting no change. On Si its +1/0 levels were on average 0.31 eV too low (28%), and its 0/−1 levels 0.13 eV too high (12%). On SiC those of a C adatom over a second-layer C, which may not be the measured centre, were 2.01 eV too high (62%). Against 46 measured levels of main-group defects in bulk crystals, placed in the middle of such stacks' channels, HSE06 gave a value for 43, and was 0.13 eV off on average (7% of the gap). That missed our marks, but beat predicting no change between like cases. Against 24 measured levels of transition metals placed likewise, HSE06 was 0.18 eV off on average (13% of the gap). That passed our check. Against 9 measured levels in insulators, which are less surely assigned, HSE06 gave a value for 7, and was 0.54 eV off on average (8% of the insulator's calculated gap), mostly too low. That missed our marks, but beat predicting no change between like cases. Against 36 measured valence offsets at insulators, HSE06 was 0.73 eV off on average (36% of their size), mostly too low. That missed our marks, but beat predicting no change between like cases. HSE06's isotropic hyperfine couplings were a median of 22% from 9 measured ones. That missed our marks, but beat predicting no change between like cases. For SiO₂ on strained Si₀.₅Ge₀.₅(001), the HSE06 barrier for electrons from Si₀.₅Ge₀.₅ into amorphous SiO₂, as a mean over its interfaces, is 0.70 eV (23%) under one laboratory's measurement. On SiO₂ on strained Si₀.₅Ge₀.₅(001): The disorder of so small a cell leaves a built-in field of about 0.5 V/nm in the film, in HSE06, which shifts its levels with depth."], "members": [{"member": "Cl in place of the O", "note": "At mid-gap HSE06 has the charge −1 when bare, and 0 with the passivant.", "HSE06": -0.16, "HISS": -0.18, "r²SCAN": -0.08}, {"member": "F in place of the O", "note": "At mid-gap HSE06 has the charge −1 when bare, and 0 with the passivant.", "HSE06": -2.81, "HISS": -2.98, "r²SCAN": -2.64}, {"member": "H", "note": "At mid-gap HSE06 has the charge −1 when bare, and 0 with the passivant.", "HSE06": -2.13, "HISS": -2.29, "r²SCAN": -1.93}], "agreement": {"margin": 0.05, "all methods": {"on_each_member's_sign": {"agree": 3, "disagree": 0}, "on_each_pair's_order": {"agree": 3, "disagree": 0}}, "HISS against HSE06": {"on_each_member's_sign": {"agree": 3, "disagree": 0}, "on_each_pair's_order": {"agree": 3, "disagree": 0}, "mean_difference": -0.117, "mean_absolute_difference_as_percent_of_the_mean_size": 6.9, "mean_absolute_difference_in_changes_between_members_as_percent_of_their_mean_size": 5.7}, "r²SCAN against HSE06": {"on_each_member's_sign": {"agree": 3, "disagree": 0}, "on_each_pair's_order": {"agree": 3, "disagree": 0}, "mean_difference": 0.15, "mean_absolute_difference_as_percent_of_the_mean_size": 8.8, "mean_absolute_difference_in_changes_between_members_as_percent_of_their_mean_size": 4.5}}}]}